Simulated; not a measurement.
{"series": "The ions of HfCl₄₋ₙ(NH2)ₙ, in the gas", "what_changes": "the number of Cl ligands that NH2 replaces, n", "about": "These values are gathered from the members' own records, and the series may have further members that aren't given here. A pair of members is compared in the methods that have both. The methods disagree on it if two put it in opposite orders, each by more than any stated margin, and it's otherwise too close to tell if one is within that margin. Signs are counted likewise. A percentage is null where the mean size is within the margin. Agreement between methods doesn't show that they're right.", "quantities": [{"quantity": "the vertical ionisation energy, in eV", "methods_and_checks": ["Single points in PySCF, in a triple-zeta basis with diffuse functions (quadruple zeta for CCSD(T)), on ωB97X-D3(BJ) structures, with a shared spin–orbit shift and, unless the value is vertical, zero-point energy. A member may never have been made. The check that follows covers only the members that are marked as within it. On 24 measured vertical ionisation energies of transition metals' compounds (d⁰ and d¹⁰ halides and oxides, metallocenes and two carbonyls), ωB97M-V is off by a mean of 0.22 eV (2.3%), which passes the limit of 5% that was set beforehand, as do its trends."], "members": [{"member": "HfCl4", "ωB97M-V": 11.99, "PBE0-D3(BJ)": 11.47, "r²SCAN-D4": 11.15, "B2GP-PLYP-D3(BJ)": 11.83, "CCSD(T)": 12.06}, {"member": "HfCl3(NH2)", "ωB97M-V": 10.46, "PBE0-D3(BJ)": 10.19, "r²SCAN-D4": 9.99, "B2GP-PLYP-D3(BJ)": 10.42, "CCSD(T)": 10.5}, {"member": "HfCl2(NH2)2", "ωB97M-V": 9.94, "PBE0-D3(BJ)": 9.68, "r²SCAN-D4": 9.43, "B2GP-PLYP-D3(BJ)": 9.88, "CCSD(T)": 9.97}, {"member": "HfCl(NH2)3", "ωB97M-V": 9.66, "PBE0-D3(BJ)": 9.15, "r²SCAN-D4": 8.85, "B2GP-PLYP-D3(BJ)": 9.46, "CCSD(T)": 9.7}, {"member": "Hf(NH2)4", "ωB97M-V": 9.04, "PBE0-D3(BJ)": 8.51, "r²SCAN-D4": 8.16, "B2GP-PLYP-D3(BJ)": 8.9, "CCSD(T)": 9.06}], "agreement": {"margin": 0.05, "all methods": {"on_each_member's_sign": {"agree": 5, "disagree": 0}, "on_each_pair's_order": {"agree": 10, "disagree": 0}}, "PBE0-D3(BJ) against ωB97M-V": {"on_each_member's_sign": {"agree": 5, "disagree": 0}, "on_each_pair's_order": {"agree": 10, "disagree": 0}, "mean_difference": -0.418, "mean_absolute_difference_as_percent_of_the_mean_size": 4.1, "mean_absolute_difference_in_changes_between_members_as_percent_of_their_mean_size": 11.8}, "r²SCAN-D4 against ωB97M-V": {"on_each_member's_sign": {"agree": 5, "disagree": 0}, "on_each_pair's_order": {"agree": 10, "disagree": 0}, "mean_difference": -0.702, "mean_absolute_difference_as_percent_of_the_mean_size": 6.9, "mean_absolute_difference_in_changes_between_members_as_percent_of_their_mean_size": 17.2}, "B2GP-PLYP-D3(BJ) against ωB97M-V": {"on_each_member's_sign": {"agree": 5, "disagree": 0}, "on_each_pair's_order": {"agree": 10, "disagree": 0}, "mean_difference": -0.12, "mean_absolute_difference_as_percent_of_the_mean_size": 1.2, "mean_absolute_difference_in_changes_between_members_as_percent_of_their_mean_size": 6.3}, "CCSD(T) against ωB97M-V": {"on_each_member's_sign": {"agree": 5, "disagree": 0}, "on_each_pair's_order": {"agree": 10, "disagree": 0}, "mean_difference": 0.04, "mean_absolute_difference_as_percent_of_the_mean_size": 0.4, "mean_absolute_difference_in_changes_between_members_as_percent_of_their_mean_size": 1.6}}}, {"quantity": "the adiabatic ionisation energy, in eV", "methods_and_checks": ["Single points in PySCF, in a triple-zeta basis with diffuse functions (quadruple zeta for CCSD(T)), on ωB97X-D3(BJ) structures, with a shared spin–orbit shift and, unless the value is vertical, zero-point energy. A member may never have been made. Each ion has the lowest form that any start reached. Other isomers weren't searched for, and may lie lower. The check that follows covers only the members that are marked as within it. On 23 measured adiabatic ionisation energies of transition metals' compounds (small oxides, carbonyls, Cp compounds and three monofluorides), ωB97M-V is off by a mean of 0.22 eV (2.9%), which passes the limit of 5% that was set beforehand, as do its trends."], "members": [{"member": "HfCl4", "ωB97M-V": 11.42, "PBE0-D3(BJ)": 11.23, "r²SCAN-D4": 11.2, "B2GP-PLYP-D3(BJ)": 11.41, "CCSD(T)": 11.51}, {"member": "HfCl3(NH2)", "ωB97M-V": 9.85, "PBE0-D3(BJ)": 9.71, "r²SCAN-D4": 9.64, "B2GP-PLYP-D3(BJ)": 9.8, "CCSD(T)": 9.85}, {"member": "HfCl2(NH2)2", "ωB97M-V": 9.23, "PBE0-D3(BJ)": 8.96, "r²SCAN-D4": 8.82, "B2GP-PLYP-D3(BJ)": 9.17, "CCSD(T)": 9.24}, {"member": "HfCl(NH2)3", "ωB97M-V": 8.81, "PBE0-D3(BJ)": 8.51, "r²SCAN-D4": 8.38, "B2GP-PLYP-D3(BJ)": 8.74, "CCSD(T)": 8.83}, {"member": "Hf(NH2)4", "ωB97M-V": 8.31, "PBE0-D3(BJ)": 8.03, "r²SCAN-D4": 7.88, "B2GP-PLYP-D3(BJ)": 8.26, "CCSD(T)": 8.33}], "agreement": {"margin": 0.05, "all methods": {"on_each_member's_sign": {"agree": 5, "disagree": 0}, "on_each_pair's_order": {"agree": 10, "disagree": 0}}, "PBE0-D3(BJ) against ωB97M-V": {"on_each_member's_sign": {"agree": 5, "disagree": 0}, "on_each_pair's_order": {"agree": 10, "disagree": 0}, "mean_difference": -0.236, "mean_absolute_difference_as_percent_of_the_mean_size": 2.5, "mean_absolute_difference_in_changes_between_members_as_percent_of_their_mean_size": 5.6}, "r²SCAN-D4 against ωB97M-V": {"on_each_member's_sign": {"agree": 5, "disagree": 0}, "on_each_pair's_order": {"agree": 10, "disagree": 0}, "mean_difference": -0.34, "mean_absolute_difference_as_percent_of_the_mean_size": 3.6, "mean_absolute_difference_in_changes_between_members_as_percent_of_their_mean_size": 9.0}, "B2GP-PLYP-D3(BJ) against ωB97M-V": {"on_each_member's_sign": {"agree": 5, "disagree": 0}, "on_each_pair's_order": {"agree": 10, "disagree": 0}, "mean_difference": -0.048, "mean_absolute_difference_as_percent_of_the_mean_size": 0.5, "mean_absolute_difference_in_changes_between_members_as_percent_of_their_mean_size": 1.8}, "CCSD(T) against ωB97M-V": {"on_each_member's_sign": {"agree": 5, "disagree": 0}, "on_each_pair's_order": {"agree": 10, "disagree": 0}, "mean_difference": 0.028, "mean_absolute_difference_as_percent_of_the_mean_size": 0.3, "mean_absolute_difference_in_changes_between_members_as_percent_of_their_mean_size": 2.6}}}, {"quantity": "the adiabatic electron affinity, in eV", "methods_and_checks": ["Single points in PySCF, in a triple-zeta basis with diffuse functions (quadruple zeta for CCSD(T)), on ωB97X-D3(BJ) structures, with a shared spin–orbit shift and, unless the value is vertical, zero-point energy. A member may never have been made. Each ion has the lowest form that any start reached. Other isomers weren't searched for, and may lie lower. The check that follows covers only the members that are marked as within it. On 36 measured adiabatic electron affinities of transition metals' compounds (mostly oxides and carbonyls, with only two halides), ωB97M-V is off by a mean of 0.20 eV (9.8%), which passes the limit of 12% that was set beforehand, as do its trends."], "members": [{"member": "HfCl4", "ωB97M-V": 1.18, "PBE0-D3(BJ)": 1.12, "r²SCAN-D4": 1.12, "B2GP-PLYP-D3(BJ)": 1.07, "CCSD(T)": 1.14}, {"member": "HfCl3(NH2)", "ωB97M-V": 0.68, "PBE0-D3(BJ)": 0.63, "r²SCAN-D4": 0.65, "B2GP-PLYP-D3(BJ)": 0.62, "CCSD(T)": 0.71}, {"member": "HfCl2(NH2)2", "ωB97M-V": 0.2, "PBE0-D3(BJ)": 0.16, "r²SCAN-D4": 0.2, "B2GP-PLYP-D3(BJ)": 0.17, "CCSD(T)": 0.27}, {"member": "HfCl(NH2)3", "note": "In ωB97M-V the anion lies above the neutral and a free electron, so it's at best metastable.", "ωB97M-V": -0.37, "PBE0-D3(BJ)": -0.37, "r²SCAN-D4": -0.33, "B2GP-PLYP-D3(BJ)": -0.36, "CCSD(T)": -0.23}, {"member": "Hf(NH2)4", "note": "No form of Hf(NH2)4⁻ was found that holds its electron and lies less than 1 eV above Hf(NH2)4, in ωB97X-D3(BJ) and without zero-point energy."}], "agreement": {"margin": 0.05, "all methods": {"on_each_member's_sign": {"agree": 4, "disagree": 0}, "on_each_pair's_order": {"agree": 6, "disagree": 0}}, "PBE0-D3(BJ) against ωB97M-V": {"on_each_member's_sign": {"agree": 4, "disagree": 0}, "on_each_pair's_order": {"agree": 6, "disagree": 0}, "mean_difference": -0.0375, "mean_absolute_difference_as_percent_of_the_mean_size": 6.2, "mean_absolute_difference_in_changes_between_members_as_percent_of_their_mean_size": 3.7}, "r²SCAN-D4 against ωB97M-V": {"on_each_member's_sign": {"agree": 4, "disagree": 0}, "on_each_pair's_order": {"agree": 6, "disagree": 0}, "mean_difference": -0.0125, "mean_absolute_difference_as_percent_of_the_mean_size": 5.3, "mean_absolute_difference_in_changes_between_members_as_percent_of_their_mean_size": 6.4}, "B2GP-PLYP-D3(BJ) against ωB97M-V": {"on_each_member's_sign": {"agree": 4, "disagree": 0}, "on_each_pair's_order": {"agree": 6, "disagree": 0}, "mean_difference": -0.0475, "mean_absolute_difference_as_percent_of_the_mean_size": 8.6, "mean_absolute_difference_in_changes_between_members_as_percent_of_their_mean_size": 7.6}, "CCSD(T) against ωB97M-V": {"on_each_member's_sign": {"agree": 4, "disagree": 0}, "on_each_pair's_order": {"agree": 6, "disagree": 0}, "mean_difference": 0.05, "mean_absolute_difference_as_percent_of_the_mean_size": 11.5, "mean_absolute_difference_in_changes_between_members_as_percent_of_their_mean_size": 11.3}}}, {"quantity": "the peak of the total cross section for ionisation by electrons, in Å²", "methods_and_checks": ["The binary-encounter-Bethe (BEB) model, on PySCF's Hartree–Fock orbitals with its threshold moved to DFT's ionisation energy, or on G₀W₀'s levels from ωB97X-D3(BJ). Both have core potentials beyond Ne. On 1 measured peak cross section of a transition metal's compound, BEB on Hartree–Fock's levels is off by 0.30 Å² (2.0%), but that is too few to judge."], "members": [{"member": "HfCl4", "BEB on Hartree–Fock's levels": 15.4, "BEB on G₀W₀'s levels": 17.0}, {"member": "HfCl3(NH2)", "BEB on Hartree–Fock's levels": 15.0, "BEB on G₀W₀'s levels": 16.9}, {"member": "HfCl2(NH2)2", "BEB on Hartree–Fock's levels": 14.9, "BEB on G₀W₀'s levels": 16.9}, {"member": "HfCl(NH2)3", "BEB on Hartree–Fock's levels": 14.8, "BEB on G₀W₀'s levels": 16.9}, {"member": "Hf(NH2)4", "BEB on Hartree–Fock's levels": 15.0, "BEB on G₀W₀'s levels": 16.9}], "agreement": {"BEB on G₀W₀'s levels against BEB on Hartree–Fock's levels": {"on_each_member's_sign": {"agree": 5, "disagree": 0}, "on_each_pair's_order": {"agree": 4, "disagree": 0, "too_close_to_tell": 6}, "mean_difference": 1.9, "mean_absolute_difference_as_percent_of_the_mean_size": 12.6, "mean_absolute_difference_in_changes_between_members_as_percent_of_their_mean_size": 84.6}}}, {"quantity": "the mean static electronic polarisability, in Å³", "methods_and_checks": ["ωB97M-V without its VV10 term, in PySCF, with all electrons in x2c-TZVPPall and diffuse functions. The polarisability is the electronic part alone, from the dipole in small static fields. The check that follows covers only the members that are marked as within it. On 16 measured polarisabilities (of hydrides, halides, three metallocenes and OsO4), ωB97M-V is off by a mean of 0.31 Å³ (3.6%), which passes the limit of 6% that was set beforehand, as do its trends."], "members": [{"member": "HfCl4", "ωB97M-V": 13.9}, {"member": "HfCl3(NH2)", "ωB97M-V": 13.3}, {"member": "HfCl2(NH2)2", "ωB97M-V": 12.8}, {"member": "HfCl(NH2)3", "ωB97M-V": 12.3}, {"member": "Hf(NH2)4", "ωB97M-V": 11.9}]}]}